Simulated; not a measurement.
{"formula": "HfPd2Au6", "space_group": "C2/m", "property": "Bader charges", "method": {"name": "r²SCAN, with Bader's analysis of the density", "program": "our DFT code", "known_error": "In our tests on over 100 crystals, our DFT code's and VASP's mean charges of an element differed by 0.01 e in the median, and by about 0.3 e at most, in perchlorates, where our DFT code's match a calculation with all the electrons."}, "notes": ["Sites are numbered by element in the order of the structure's list, and are given only where an element's atoms differ by 0.05 e or more.", "A Bader charge is not an oxidation state: in a salt it's usually smaller, and in an alloy it also counts how the atoms share the space.", "Our own script averages the atoms' charges, and gives any maximum of the density on a bond between two like atoms of a non-metal or metalloid to those atoms.", "Electrons between the atoms, as in an electride, count as an atom's unless the density has a maximum there.", "The values leave out spin–orbit coupling."], "structure": {"cell": {"a": 12.484, "b": 3.978, "c": 6.557, "beta": 108.73}, "sites": [["Hf", "2a", 0, 0, 0], ["Pd", "4i", 0.4495, 0, 0.6793], ["Au", "4i", 0.1087, 0, 0.6696], ["Au", "4i", 0.2205, 0, 0.3366], ["Au", "4i", 0.3356, 0, 0.992]], "relaxed_in": "r²SCAN", "starting_structure": "a calculated one from the Alexandria database"}, "values": {"mean_charges_e": {"Hf": 1.97, "Pd": -0.2, "Au": -0.26}, "charges_of_unlike_sites_e": {"Au1": -0.23, "Au2": -0.22, "Au3": -0.34}, "mean_basin_volumes_Å3": {"Hf": 12.2, "Pd": 16.2, "Au": 18.3}}, "ground_state": {"method": "r²SCAN", "program": "our DFT code", "energy_above_hull_meV_per_atom": 10, "magnetic_order": "none"}, "run_times": {"this_property": ["Our DFT code, r²SCAN single point with Bader charges (9 atoms, 640 k-points): 19 s on 16 vCPUs (AMD EPYC)."]}}